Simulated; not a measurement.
{"material": "amorphous Al₀.₈Hf₀.₂O₁.₆ on monolayer MoSe₂", "family": "amorphous insulators on monolayer channels", "design": {"channel": "MoSe2", "host": "Al", "guest": "Hf", "share": 0.2, "nitrogen": 0}, "what": "one periodic stack of amorphous Al₀.₈Hf₀.₂O₁.₆ and monolayer MoSe₂, with two interfaces", "formula": "Al44Hf11Mo12H8O92Se24", "method": "A stack is periodic, with one perfect trigonal prismatic sheet of 12 formula units between the two faces of a film of the insulator. The film was melted and quenched alone by the learned potential PET-MAD, with every mass set to 25 u, and four hydrogens on each face, which extra anions balance (two H₂O in an oxide). Restraints kept it within 21 Å, the anions apart, and each hydrogen on an anion near its face. That potential, with D3's dispersion, laid the sheet on the film and set the stack's height. Then r²SCAN+rVV10 relaxed its atoms for up to about eight steps at Γ, and r²SCAN at one other k-point lined up the sheet and the film's middle by the potentials at their atoms. The insulator's edges are medians over 6 cells of the glass alone, which PET-MAD quenched and r²SCAN relaxed. They are from PBE0 with 1/ε∞ of exact exchange, in one snapshot of PET-MAD's zero-point and 300 K vibrations. The sheet is cut from the 2H crystal, as r²SCAN+rVV10 relaxes that. Its edges are the free sheet's in HSE06, each moved as spin–orbit coupling moves r²SCAN's. The code is our DFT code, but for the crystal, the spin–orbit shifts and the glass's ε∞, which are VASP's.", "check_against_measurements": {"summary": "This method failed its check, against 20 barriers for holes by photoemission on MoS₂ and WS₂ of one or more layers. A change of insulator was 1.31 eV off (root mean square), where 0.5 was allowed and predicting no change gives 1.28. The values were 1.0 eV off, and the worst, one each of TiO₂ and ZnO, 2.5 eV. Three changes of channel on silica were 0.95 eV off, against 0.57. Six conduction edges by internal photoemission were from 0.4 eV too low to 1.4 eV too high. These figures are from before hydrogen was tethered to the anions in the melt. The channel's gap, which the barrier for electrons subtracts, is unchecked, as are the density, the permittivity and the bonds.", "properties": {}}, "caveats": ["The barriers rest on the dipoles of the film's faces, which the potential and the assumed amount of hydrogen set, and the standard errors leave that out. The potential feels no long-range field, and nothing keeps a film unpolarised. So a stack's barriers are for the film's middle, between faces whose own can differ by 2 eV. An insulator that is grown on a sheet may meet it quite differently, and its screening of the sheet's gap isn't included.", "A stack has a gap if r²SCAN gives it over 0.3 eV at its one k-point. The others are averaged in, and the mean is unsound if they are the majority.", "By our own rule, a cell is partly crystallised if its cations' strongest Bragg peak is over half a perfect crystal's. Glassy ones have 0.15 to 0.4 of it, and some lie between.", "The hybrid's gaps of these glasses can miss those of real films by about 2 eV either way. Silica's is 9.9 eV against a measured 8.9 (Afanas'ev and Stesmans, 2000).", "The quick quench leaves defects in some films, such as molecules of water, or silicon with under four anions."], "this_stack": {"electron_barrier_ev": 2.282, "hole_barrier_ev": 2.998, "r2scan_gap_at_one_k_point_ev": 1.989}, "mean_of_all_stacks": {"electron_barrier_ev": 2.006, "hole_barrier_ev": 3.273, "percent_with_a_gap": 100.0}, "partly_crystallised": false, "strongest_bragg_peak_of_the_cations": 0.216, "closest_pair_across_without_hydrogen": {"atoms": "Se–O", "angstrom": 2.99}, "hydrogens_on_no_anion": 0, "oxygens_with_two_or_more_hydrogens": 1, "quench_ps": 14.7, "structure_from_learned_potential": {"lattice_angstrom": [[11.46, 0.0, 0.0], [-5.73, 9.924, 0.0], [0.0, 0.0, 24.327]], "sites_fractional": [["Mo", 0.1865, 0.6705, 0.0644], ["Se", 0.8545, 0.336, 0.9993], ["Se", 0.852, 0.3358, 0.1339], ["Mo", 0.3529, 0.004, 0.0644], ["Se", 0.0191, 0.6688, 0.9962], ["Se", 0.0204, 0.6712, 0.1327], ["Mo", 0.187, 0.1709, 0.0646], ["Se", 0.8529, 0.8357, 0.9957], ["Se", 0.8525, 0.8375, 0.1317], ["Mo", 0.3531, 0.5042, 0.0645], ["Se", 0.0219, 0.1742, 0.9971], ["Se", 0.0189, 0.1684, 0.1328], ["Mo", 0.5193, 0.8366, 0.063], ["Se", 0.1854, 0.5029, 0.9969], ["Se", 0.188, 0.5054, 0.1333], ["Mo", 0.5187, 0.3364, 0.065], ["Se", 0.1862, 0.004, 0.9964], ["Se", 0.1853, 0.0031, 0.1323], ["Mo", 0.6857, 0.6708, 0.0638], ["Se", 0.3533, 0.3374, 0.9966], ["Se", 0.3525, 0.3377, 0.1328], ["Mo", 0.8539, 0.0035, 0.0631], ["Se", 0.5188, 0.6692, 0.9954], ["Se", 0.5201, 0.6721, 0.1319], ["Mo", 0.6855, 0.1697, 0.065], ["Se", 0.352, 0.8378, 0.9956], ["Se", 0.3545, 0.8379, 0.1316], ["Mo", 0.8541, 0.5035, 0.0653], ["Se", 0.5195, 0.1712, 0.9968], ["Se", 0.5188, 0.1694, 0.1332], ["Mo", 0.0193, 0.8363, 0.064], ["Se", 0.6865, 0.5022, 0.9968], ["Se", 0.687, 0.5052, 0.1314], ["Mo", 0.021, 0.3379, 0.0663], ["Se", 0.6867, 0.005, 0.9952], ["Se", 0.6877, 0.0019, 0.1301], ["Hf", 0.3832, 0.4362, 0.4701], ["Hf", 0.7613, 0.1093, 0.516], ["Al", 0.9506, 0.5939, 0.7677], ["Al", 0.075, 0.6814, 0.5831], ["O", 0.5799, 0.7786, 0.7035], ["O", 0.9518, 0.1616, 0.2705], ["O", 0.7938, 0.6009, 0.5991], ["O", 0.3977, 0.4774, 0.6739], ["Al", 0.1979, 0.7425, 0.4619], ["O", 0.6994, 0.995, 0.5909], ["Al", 0.6406, 0.8279, 0.7743], ["Al", 0.0793, 0.0533, 0.8308], ["O", 0.0634, 0.1784, 0.7949], ["O", 0.4535, 0.3913, 0.785], ["Al", 0.7876, 0.0796, 0.2875], ["O", 0.8839, 0.5111, 0.7045], ["Hf", 0.1352, 0.907, 0.363], ["O", 0.6325, 0.4887, 0.7106], ["O", 0.1882, 0.7966, 0.5294], ["O", 0.5959, 0.7873, 0.4189], ["O", 0.2771, 0.6217, 0.7303], ["O", 0.5142, 0.8898, 0.3528], ["Hf", 0.4557, 0.9201, 0.8296], ["Al", 0.856, 0.6001, 0.3822], ["O", 0.8748, 0.744, 0.7001], ["Al", 0.9577, 0.4243, 0.6705], ["Hf", 0.5032, 0.2181, 0.557], ["Al", 0.8599, 0.8474, 0.3357], ["Al", 0.7119, 0.2628, 0.8368], ["O", 0.8227, 0.8542, 0.6117], ["O", 0.0359, 0.9052, 0.7913], ["O", 0.0662, 0.3308, 0.5023], ["O", 0.8348, 0.628, 0.7971], ["O", 0.035, 0.9915, 0.3212], ["O", 0.2631, 0.2602, 0.7242], ["O", 0.3521, 0.8119, 0.4262], ["Al", 0.6456, 0.5174, 0.7851], ["Al", 0.5352, 0.9021, 0.4324], ["Al", 0.4506, 0.3637, 0.7081], ["O", 0.6165, 0.2829, 0.4001], ["O", 0.8795, 0.0222, 0.4848], ["O", 0.4573, 0.7682, 0.6194], ["Hf", 0.1176, 0.2071, 0.549], ["O", 0.1093, 0.9564, 0.4422], ["O", 0.8379, 0.3727, 0.8825], ["O", 0.8196, 0.9355, 0.7685], ["O", 0.5528, 0.0551, 0.6665], ["Al", 0.5942, 0.7837, 0.3438], ["O", 0.5554, 0.9415, 0.5039], ["O", 0.7157, 0.0678, 0.4284], ["Al", 0.2823, 0.488, 0.3445], ["Hf", 0.5129, 0.0134, 0.2896], ["O", 0.5609, 0.5946, 0.6028], ["O", 0.3342, 0.8646, 0.6866], ["O", 0.5998, 0.47, 0.2567], ["O", 0.8188, 0.5424, 0.4525], ["O", 0.391, 0.7928, 0.2719], ["O", 0.8419, 0.8491, 0.4165], ["O", 0.8315, 0.7409, 0.5107], ["Al", 0.962, 0.9162, 0.4849], ["O", 0.4965, 0.1748, 0.2931], ["Al", 0.2522, 0.3037, 0.7934], ["O", 0.3486, 0.0524, 0.6053], ["O", 0.6951, 0.7239, 0.31], ["O", 0.1935, 0.2249, 0.4675], ["O", 0.6483, 0.0095, 0.2438], ["O", 0.2513, 0.437, 0.8269], ["O", 0.2118, 0.5972, 0.3447], ["Hf", 0.442, 0.1981, 0.8022], ["Al", 0.9622, 0.8615, 0.6472], ["Al", 0.6897, 0.7378, 0.4631], ["O", 0.2279, 0.2346, 0.6161], ["O", 0.6632, 0.6858, 0.7892], ["O", 0.6401, 0.1663, 0.564], ["O", 0.4552, 0.1982, 0.7203], ["Al", 0.5595, 0.8497, 0.5619], ["O", 0.9362, 0.1537, 0.5777], ["Al", 0.8375, 0.0113, 0.4112], ["O", 0.5452, 0.1231, 0.8517], ["O", 0.099, 0.7243, 0.4013], ["O", 0.9959, 0.9984, 0.8921], ["O", 0.6799, 0.5285, 0.3731], ["O", 0.788, 0.1942, 0.7985], ["Hf", 0.7912, 0.2794, 0.3924], ["O", 0.1102, 0.729, 0.746], ["Al", 0.2724, 0.1276, 0.4501], ["Al", 0.63, 0.4294, 0.4422], ["O", 0.2095, 0.0039, 0.698], ["O", 0.8977, 0.4798, 0.3601], ["Al", 0.3869, 0.0436, 0.6751], ["O", 0.0118, 0.5176, 0.8143], ["O", 0.7169, 0.1593, 0.3277], ["O", 0.0035, 0.0305, 0.6655], ["O", 0.7996, 0.0893, 0.6801], ["O", 0.9986, 0.1454, 0.3898], ["O", 0.4895, 0.325, 0.6192], ["O", 0.0084, 0.3457, 0.7184], ["O", 0.4452, 0.3668, 0.3367], ["Al", 0.5033, 0.885, 0.6872], ["O", 0.831, 0.3174, 0.6283], ["Al", 0.7088, 0.1479, 0.6334], ["Al", 0.8554, 0.0212, 0.6277], ["O", 0.8273, 0.2961, 0.4802], ["O", 0.3225, 0.4134, 0.5463], ["Al", 0.2065, 0.7, 0.6939], ["Al", 0.3239, 0.7768, 0.3461], ["Al", 0.4674, 0.2288, 0.3564], ["Al", 0.7205, 0.7085, 0.5736], ["Al", 0.4948, 0.6497, 0.6566], ["Al", 0.0951, 0.2951, 0.4314], ["O", 0.1005, 0.5957, 0.6398], ["O", 0.3266, 0.9789, 0.7953], ["Al", 0.781, 0.57, 0.6723], ["Al", 0.4069, 0.417, 0.6075], ["O", 0.58, 0.561, 0.4612], ["O", 0.0736, 0.8249, 0.6099], ["O", 0.3092, 0.7376, 0.8475], ["O", 0.5405, 0.9198, 0.7613], ["Al", 0.8506, 0.7912, 0.7717], ["Al", 0.9894, 0.4317, 0.4998], ["O", 0.4386, 0.3061, 0.4496], ["Al", 0.0651, 0.5409, 0.3877], ["O", 0.7734, 0.9525, 0.3389], ["Al", 0.8064, 0.5447, 0.5273], ["O", 0.2101, 0.3239, 0.3175], ["O", 0.2614, 0.4446, 0.4153], ["Hf", 0.902, 0.1608, 0.7518], ["O", 0.3066, 0.1055, 0.3813], ["Al", 0.1764, 0.1359, 0.6768], ["O", 0.6327, 0.7678, 0.5278], ["O", 0.4567, 0.6032, 0.3337], ["Al", 0.0611, 0.1642, 0.3192], ["O", 0.3366, 0.0859, 0.5083], ["O", 0.9371, 0.7478, 0.3415], ["Al", 0.5787, 0.5433, 0.323], ["Al", 0.2115, 0.9605, 0.5587], ["O", 0.641, 0.3978, 0.5183], ["O", 0.1157, 0.5654, 0.4614], ["O", 0.0809, 0.008, 0.5422], ["Al", 0.173, 0.9042, 0.7581], ["O", 0.2866, 0.9015, 0.3248], ["Hf", 0.2111, 0.5711, 0.8046], ["O", 0.2621, 0.1681, 0.832], ["O", 0.5976, 0.8553, 0.8473], ["O", 0.9573, 0.5391, 0.5443], ["O", 0.0029, 0.3625, 0.397], ["O", 0.6421, 0.3605, 0.8122], ["H", 0.3486, 0.3344, 0.3249], ["H", 0.3289, 0.7546, 0.2418], ["H", 0.5674, 0.3731, 0.2582], ["H", 0.6539, 0.5086, 0.2237], ["H", 0.6023, 0.8018, 0.8766], ["H", 0.9518, 0.045, 0.9057], ["H", 0.8193, 0.4333, 0.9029], ["H", 0.9456, 0.4566, 0.8447]]}, "structure_after_r2scan": {"lattice_angstrom": [[11.46, 0.0, 0.0], [-5.73, 9.924, 0.0], [0.0, 0.0, 24.327]], "sites_fractional": [["Mo", 0.2714, 0.6902, 0.0676], ["Se", 0.9404, 0.3567, 0.0005], ["Se", 0.9382, 0.3558, 0.1373], ["Mo", 0.438, 0.024, 0.0675], ["Se", 0.1039, 0.6888, 0.9995], ["Se", 0.1057, 0.6902, 0.1366], ["Mo", 0.2708, 0.1897, 0.0676], ["Se", 0.9378, 0.8553, 0.9995], ["Se", 0.9383, 0.8574, 0.1364], ["Mo", 0.4383, 0.5239, 0.0679], ["Se", 0.1056, 0.1918, 0.9995], ["Se", 0.1048, 0.1887, 0.1367], ["Mo", 0.6056, 0.8577, 0.0674], ["Se", 0.2708, 0.5227, 0.9997], ["Se", 0.2726, 0.5246, 0.1367], ["Mo", 0.6037, 0.3559, 0.0681], ["Se", 0.2702, 0.0226, 0.9991], ["Se", 0.2711, 0.0231, 0.1361], ["Mo", 0.7713, 0.691, 0.0682], ["Se", 0.438, 0.3568, 0.9994], ["Se", 0.4362, 0.3557, 0.1359], ["Mo", 0.9394, 0.0235, 0.0673], ["Se", 0.605, 0.6903, 0.9994], ["Se", 0.6045, 0.6916, 0.1363], ["Mo", 0.7722, 0.1904, 0.0682], ["Se", 0.4379, 0.8573, 0.9989], ["Se", 0.4388, 0.8578, 0.1352], ["Mo", 0.9392, 0.5228, 0.0686], ["Se", 0.6055, 0.1907, 0.9996], ["Se", 0.6044, 0.1895, 0.1364], ["Mo", 0.1041, 0.8556, 0.068], ["Se", 0.7719, 0.5235, 0.0005], ["Se", 0.7714, 0.5235, 0.136], ["Mo", 0.1056, 0.3566, 0.069], ["Se", 0.7726, 0.0247, 0.9991], ["Se", 0.7735, 0.0232, 0.1354], ["Hf", 0.3638, 0.4318, 0.4683], ["Hf", 0.744, 0.1056, 0.5153], ["Al", 0.9274, 0.5878, 0.7687], ["Al", 0.0527, 0.6773, 0.5825], ["O", 0.5574, 0.7729, 0.7029], ["O", 0.9345, 0.1543, 0.2679], ["O", 0.7725, 0.5946, 0.5985], ["O", 0.3771, 0.4728, 0.6729], ["Al", 0.1792, 0.7386, 0.4609], ["O", 0.6791, 0.9909, 0.5902], ["Al", 0.6175, 0.8228, 0.7739], ["Al", 0.0558, 0.0513, 0.83], ["O", 0.0434, 0.1759, 0.7922], ["O", 0.4325, 0.3849, 0.7843], ["Al", 0.7705, 0.0736, 0.2852], ["O", 0.8624, 0.5067, 0.7051], ["Hf", 0.1174, 0.9022, 0.3615], ["O", 0.6125, 0.4843, 0.7107], ["O", 0.1677, 0.7927, 0.5285], ["O", 0.5771, 0.7827, 0.4178], ["O", 0.2515, 0.6143, 0.7301], ["O", 0.4962, 0.8853, 0.3517], ["Hf", 0.4344, 0.9153, 0.8292], ["Al", 0.8336, 0.5936, 0.3817], ["O", 0.8533, 0.74, 0.6998], ["Al", 0.9352, 0.4199, 0.6705], ["Hf", 0.4822, 0.2125, 0.5584], ["Al", 0.842, 0.8433, 0.335], ["Al", 0.6899, 0.2575, 0.8389], ["O", 0.8028, 0.85, 0.6112], ["O", 0.0129, 0.9008, 0.7921], ["O", 0.0466, 0.3262, 0.5008], ["O", 0.8124, 0.6239, 0.7971], ["O", 0.0166, 0.9858, 0.3197], ["O", 0.2448, 0.2558, 0.7226], ["O", 0.3341, 0.8066, 0.4253], ["Al", 0.6235, 0.5121, 0.7854], ["Al", 0.5171, 0.8976, 0.4313], ["Al", 0.432, 0.3575, 0.7064], ["O", 0.5976, 0.2776, 0.398], ["O", 0.8646, 0.021, 0.4835], ["O", 0.4374, 0.7644, 0.6182], ["Hf", 0.0964, 0.201, 0.5475], ["O", 0.0917, 0.9521, 0.4408], ["O", 0.8112, 0.3608, 0.8876], ["O", 0.7971, 0.931, 0.768], ["O", 0.5308, 0.0496, 0.6658], ["Al", 0.5756, 0.7787, 0.3428], ["O", 0.537, 0.9383, 0.5027], ["O", 0.6983, 0.0635, 0.4272], ["Al", 0.2633, 0.4828, 0.3426], ["Hf", 0.4952, 0.0052, 0.2869], ["O", 0.5409, 0.5907, 0.6017], ["O", 0.312, 0.8582, 0.6861], ["O", 0.6026, 0.479, 0.2544], ["O", 0.7969, 0.5354, 0.4519], ["O", 0.3712, 0.7832, 0.2714], ["O", 0.8233, 0.8458, 0.4158], ["O", 0.8118, 0.7365, 0.5098], ["Al", 0.9435, 0.9114, 0.4833], ["O", 0.4786, 0.1649, 0.2917], ["Al", 0.2329, 0.2999, 0.7916], ["O", 0.3268, 0.0468, 0.6053], ["O", 0.6773, 0.7196, 0.3091], ["O", 0.1745, 0.2204, 0.466], ["O", 0.6316, 0.0011, 0.2412], ["O", 0.2321, 0.433, 0.8255], ["O", 0.1926, 0.5916, 0.3437], ["Hf", 0.4204, 0.1925, 0.8023], ["Al", 0.9422, 0.858, 0.6473], ["Al", 0.6703, 0.7335, 0.4625], ["O", 0.2062, 0.2281, 0.6147], ["O", 0.6403, 0.6807, 0.7891], ["O", 0.6196, 0.1617, 0.5633], ["O", 0.4345, 0.1908, 0.7205], ["Al", 0.5397, 0.8464, 0.5608], ["O", 0.9156, 0.1492, 0.5767], ["Al", 0.8205, 0.0085, 0.41], ["O", 0.5226, 0.1175, 0.852], ["O", 0.0836, 0.7213, 0.3996], ["O", 0.9694, 0.0031, 0.8911], ["O", 0.6578, 0.5224, 0.3724], ["O", 0.7675, 0.1913, 0.7997], ["Hf", 0.7719, 0.2739, 0.3907], ["O", 0.0871, 0.7236, 0.7468], ["Al", 0.2545, 0.1245, 0.4481], ["Al", 0.6083, 0.4232, 0.4408], ["O", 0.1862, 0.9973, 0.6981], ["O", 0.8784, 0.4761, 0.3592], ["Al", 0.3644, 0.0371, 0.6755], ["O", 0.9876, 0.5118, 0.8162], ["O", 0.7015, 0.1542, 0.3257], ["O", 0.9825, 0.0267, 0.6651], ["O", 0.7784, 0.0849, 0.6795], ["O", 0.9811, 0.1419, 0.3878], ["O", 0.4687, 0.3202, 0.621], ["O", 0.9858, 0.3421, 0.7187], ["O", 0.4295, 0.3606, 0.3285], ["Al", 0.4813, 0.8792, 0.6863], ["O", 0.8088, 0.313, 0.6282], ["Al", 0.6873, 0.1433, 0.633], ["Al", 0.8348, 0.0169, 0.6272], ["O", 0.8072, 0.2914, 0.4795], ["O", 0.3044, 0.4067, 0.5446], ["Al", 0.1828, 0.695, 0.6943], ["Al", 0.3046, 0.7712, 0.3452], ["Al", 0.4489, 0.2238, 0.3535], ["Al", 0.7011, 0.7048, 0.5727], ["Al", 0.4738, 0.6449, 0.6554], ["Al", 0.0763, 0.2906, 0.43], ["O", 0.0773, 0.5917, 0.6397], ["O", 0.305, 0.9736, 0.7947], ["Al", 0.7605, 0.5662, 0.6723], ["Al", 0.3859, 0.4117, 0.6066], ["O", 0.5604, 0.5566, 0.461], ["O", 0.0526, 0.8214, 0.6091], ["O", 0.2881, 0.7326, 0.8464], ["O", 0.5168, 0.9137, 0.7604], ["Al", 0.8278, 0.7865, 0.7717], ["Al", 0.9695, 0.4271, 0.4988], ["O", 0.4182, 0.3038, 0.4439], ["Al", 0.0459, 0.5367, 0.3866], ["O", 0.7557, 0.9483, 0.338], ["Al", 0.7837, 0.5362, 0.5268], ["O", 0.1916, 0.3195, 0.3153], ["O", 0.2421, 0.4396, 0.4134], ["Hf", 0.879, 0.1566, 0.7518], ["O", 0.2881, 0.1006, 0.3793], ["Al", 0.1556, 0.1309, 0.676], ["O", 0.6151, 0.7661, 0.5269], ["O", 0.4387, 0.5973, 0.3324], ["Al", 0.0437, 0.159, 0.3172], ["O", 0.3184, 0.0864, 0.5077], ["O", 0.9169, 0.7419, 0.3417], ["Al", 0.5615, 0.5392, 0.3207], ["Al", 0.1915, 0.9567, 0.5578], ["O", 0.6164, 0.3901, 0.5173], ["O", 0.0956, 0.5614, 0.4604], ["O", 0.0614, 0.0033, 0.5407], ["Al", 0.1497, 0.8993, 0.7589], ["O", 0.2678, 0.8955, 0.3233], ["Hf", 0.1882, 0.5649, 0.8046], ["O", 0.2389, 0.1628, 0.831], ["O", 0.5771, 0.8517, 0.8467], ["O", 0.9369, 0.5344, 0.5434], ["O", 0.9829, 0.3579, 0.3962], ["O", 0.6212, 0.3559, 0.813], ["H", 0.3327, 0.3301, 0.3186], ["H", 0.3081, 0.741, 0.2419], ["H", 0.5676, 0.382, 0.2528], ["H", 0.6806, 0.5252, 0.2305], ["H", 0.5828, 0.7974, 0.8755], ["H", 0.9227, 0.0491, 0.9023], ["H", 0.7919, 0.421, 0.9082], ["H", 0.9247, 0.452, 0.8467]]}, "definitions": "The barrier for holes is the channel's valence edge less the insulator's, and that for electrons is the insulator's conduction edge less the channel's. By our own rule, the glass's valence edge passes over one filled level for every 20 anions, which in oxides usually puts it 0.2 to 0.7 eV under the highest, and with nitrogen can put it further. Its conduction edge passes over up to as many empty levels that are spread over fewer than ten atoms.", "run_times": ["r²SCAN and HSE06 on the channel in our DFT code, 2 runs (3 to 12 atoms): 10 to 58 s each on 16 vCPUs (AMD EPYC).", "melt, quench and vibrations of the glass with PET-MAD, 6 runs (117 atoms): 940 to 1,363 s each on 4 vCPUs (Intel Xeon).", "r²SCAN relaxation of the glass in our DFT code, 6 runs (117 atoms): 84 to 136 s each on 16 vCPUs (AMD EPYC).", "levels of the glass in our DFT code, once with HSE06 and twice with dielectric-dependent PBE0, 6 runs (117 atoms): 218 to 411 s each on 16 vCPUs (AMD EPYC).", "melt and quench of the film with PET-MAD, 16 runs (155 atoms): 2,540 to 5,944 s each on 4 vCPUs (AMD EPYC).", "relaxation of the sheet on the film with PET-MAD and D3, 16 runs (191 atoms): 430 to 1,486 s each on 4 vCPUs (AMD EPYC, Intel Xeon).", "r²SCAN+rVV10 relaxation of the stack in our DFT code, 16 runs (191 atoms): 97 to 291 s each on 16 vCPUs (AMD EPYC)."]}